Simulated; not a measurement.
{"formula": "MgCoCl4·8H2O", "space_group": "P-1", "property": "magnetic ordering temperature, exchange couplings and magnons", "method": {"name": "r²SCAN+U+rVV10 (U = 2.3 eV on Co) fit to collinear orders' energies, with a classical Monte Carlo", "program": "The DFT code and UppASD 6.0.2", "known_error": "On oxides and fluorides with a U it was mostly too low, and came within a quarter of the measured ordering temperature for 7 of 9 in our first test but only 1 of 11 in a second, where it gave 0.1 to 2 times the measured one, and it was far too high for a ferromagnetic iodide."}, "notes": ["The couplings are from the energies of collinear orders, with the relaxed crystal held. 14 runs were made, in cells of up to 60 atoms. The k-meshes have 18 to 27 points.", "The magnons are from linear spin-wave theory without anisotropy.", "The Curie–Weiss temperature is much rougher than an ordering temperature, and can have the wrong sign where couplings compete.", "A coupling's neighbours are the number of such pairs that an atom of its first site has, on average.", "With the same couplings, quantum spins S would have mean-field and Curie–Weiss temperatures (S + 1)/S times as large as these classical ones.", "With a U the couplings and magnons may still be too strong. Classical spins order too low, which can hide that in the temperature.", "The remaining notes are on the crystal's structure and ground state.", "In our tests on oxides, the gap in r²SCAN with a U missed measured ones by 0.5 eV on average, and was about as often too wide as too narrow.", "r²SCAN+U+rVV10 can choose the wrong magnetic order, or give one to a crystal that really has none."], "structure": {"cell": {"a": 5.975, "b": 6.265, "c": 8.345, "alpha": 80.91, "beta": 89.91, "gamma": 82.74}, "sites": [["Mg", "1a", 0, 0, 0], ["Co", "1h", 0.5, 0.5, 0.5], ["O", "2i", 0.0989, 0.6793, 0.0967], ["O", "2i", 0.1719, 0.9416, 0.7947], ["O", "2i", 0.2425, 0.7442, 0.4354], ["O", "2i", 0.2904, 0.0951, 0.0883], ["H", "2i", -0.0145, 0.5963, 0.1506], ["H", "2i", 0.0946, 0.7312, 0.4839], ["H", "2i", 0.2386, 0.6375, 0.1598], ["H", "2i", 0.2463, 0.7958, 0.7855], ["H", "2i", 0.2232, 0.0438, 0.707], ["H", "2i", 0.2685, 0.8954, 0.4331], ["H", "2i", 0.2829, 0.1612, 0.1866], ["H", "2i", 0.3708, 0.1869, 0.0093], ["Cl", "2i", 0.2482, 0.2373, 0.4401], ["Cl", "2i", 0.378, 0.4591, 0.7834]], "relaxed_in": "r²SCAN+U+rVV10 (U = 2.3 eV on Co)", "starting_structure": "a measured one from the Crystallography Open Database"}, "values": {"neel_temperature_K": 2.1, "mean_field_temperature_K": 4.4, "curie_weiss_temperature_K": -4.6, "model_keeps_the_order": true, "magnon_bandwidth_meV": 0.78, "fastest_magnon_speed_km_per_s": 0.66, "slowest_magnon_speed_km_per_s": 0.21, "mean_spins_with_what_they_induce_μB": {"Co": 3.0}, "chief_couplings": [{"pair": "Co–Co", "distance_Å": 5.98, "neighbours": 2, "spins": "opposed", "J_meV": -0.08}, {"pair": "Co–Co", "distance_Å": 6.26, "neighbours": 2, "spins": "opposed", "J_meV": -0.48}, {"pair": "Co–Co", "distance_Å": 8.09, "neighbours": 2, "spins": "parallel", "J_meV": -0.01}, {"pair": "Co–Co", "distance_Å": 8.35, "neighbours": 2, "spins": "opposed", "J_meV": -0.03}]}, "ground_state": {"method": "r²SCAN+U+rVV10", "program": "dft", "energy_above_hull_meV_per_atom": 0, "magnetic_order": "antiferromagnetic"}, "notes_on_the_results": {"notes": ["They are fitted to E = −Σ J e·e over pairs of unit vectors, so a positive J favours parallel spins. There are 4 couplings, out to 8.3 Å, which take in those of longer bonds. The fit misses the energies by 0.00 meV per spin, where those energies span 1.2 meV per spin.", "All of one atom's couplings add up to: Co +1.14 meV. In such a sum each counts as positive where it favours this order. In the model, parallel spins lie 1.2 meV per spin above this order, with the structure held.", "In the model this order is stable against every small turn, so no spiral, canting or other order lies lower.", "The remaining notes are on the crystal's structure and ground state.", "Its volume ends 6% smaller than in the measured structure from which it began. The calculation leaves out thermal and zero-point expansion."]}, "run_times": {"this_property": ["r²SCAN+U+rVV10 single point, 14 runs (60 atoms, spin-polarised): from 15 s to 53 s (both of those: 20 k-points) on 16 vCPUs (Intel Xeon), summing to 6.7 min.", "UppASD, classical Heisenberg Monte Carlo temperature scan with the model's ground state and spin waves (2 spins and 8 couplings per cell, supercells of some thousands of spins): 26 s on 16 vCPUs (Intel Xeon).", "Together these used 1.9 vCPU-hours."]}}